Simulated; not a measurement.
{"formula": "Ba2Ag3AlGe4", "space_group": "P-4m2", "property": "orbital make-up of the electronic states", "method": {"name": "r²SCAN, with Löwdin's projections of the states", "program": "our DFT code", "known_error": "In our tests on 61 crystals, our DFT code and VASP agreed within 0.05 eV on a centre and 1 point on a share nine times in ten, but another choice of orbitals often changes a share by 10 to 60% of itself, and typically moves a centre by 0.1 eV, or by 0.3 for an early metal's d and 0.7 for a metal's p."}, "notes": ["Our DFT code projects the states on free atoms' orbitals, made orthogonal by Löwdin's method, and our own script averages over energy, so counts and shares are approximate.", "A shell's centre is the mean energy of the middle 80% of its filled states, over all its element's atoms, and its marks are the means around their 10% and 90% points. Its count includes its share of the bonds, so a formally empty shell has one too.", "Energies are from the Fermi level, and states are counted down to −12 eV, or −17 for Ba 5p, Al 3p, Ge 4s and Ge 4p. A shell may have gaps between its marks, so its centre is a mean and needn't be a level. Weight in a distant band can pull a mark far out, and the centre too.", "Densities of states are of both spins, and are converged to about 5%, except beside narrow peaks and in dips. Those at the Fermi level are averaged over about 0.1 eV, so beside a steep edge they take in its tail.", "The rest of the states lies in shells that aren't named, such as most elements' outer s, or in no orbital, as between the atoms. Most metals' empty p shells aren't projected on, so their neighbours' counts and shares take in part of that weight.", "The empty d shell of Ba is projected on for the shares, and not for the counts.", "The d shell of Ba is wide enough to take in part of the neighbours' states, so its weight at the Fermi level can be too high.", "These states are calculated without spin–orbit coupling, which would split Ba 5p."], "structure": {"cell": {"a": 4.492, "c": 11.349}, "sites": [["Ba", "2g", 0, 0.5, 0.252], ["Ag", "1a", 0, 0, 0], ["Ag", "2g", 0, 0.5, 0.6306], ["Al", "1b", 0.5, 0.5, 0], ["Ge", "1c", 0.5, 0.5, 0.5], ["Ge", "1d", 0, 0, 0.5], ["Ge", "2g", 0, 0.5, 0.8683]], "relaxed_in": "r²SCAN", "starting_structure": "a calculated one from the Alexandria database"}, "values": {"filled_shells": {"Ba 5p": {"electrons_per_atom": 6.0, "centre_eV": -13.5, "lower_mark_eV": -13.7, "upper_mark_eV": -12.5}, "Ag 4d": {"electrons_per_atom": 9.8, "centre_eV": -5.14, "lower_mark_eV": -5.8, "upper_mark_eV": -4.0}, "Al 3p": {"electrons_per_atom": 2.1, "centre_eV": -4.05, "lower_mark_eV": -9.5, "upper_mark_eV": -1.2}, "Ge 4s": {"electrons_per_atom": 1.6, "centre_eV": -8.23, "lower_mark_eV": -10.0, "upper_mark_eV": -3.0}, "Ge 4p": {"electrons_per_atom": 3.3, "centre_eV": -2.52, "lower_mark_eV": -6.3, "upper_mark_eV": -0.5}}, "states_at_the_fermi_level_per_eV_per_atom": 0.37, "mean_states_per_eV_per_atom_in_ranges_from_the_fermi_level": {"−1.5 to 0 eV": 0.49, "−0.3 to 0 eV": 0.4, "0 to 0.3 eV": 0.35, "0 to 1.5 eV": 0.24}, "shares_at_the_fermi_level_percent": {"Ge 4p": 58, "Ba 5d": 19, "Ag 4d": 8, "Ge 4s": 4, "Al 3p": 2, "the rest": 9}, "states_at_the_fermi_level_per_eV_per_atom_of_its_element": {"Ba 5d": 0.35, "Ag 4d": 0.1, "Al 3p": 0.087, "Ge 4s": 0.033, "Ge 4p": 0.54}}, "ground_state": {"method": "r²SCAN", "program": "our DFT code", "energy_above_hull_meV_per_atom": 67, "magnetic_order": "none"}, "notes_on_the_results": {"notes": ["Within 1.5 eV of the Fermi level the density of states, per eV and atom and averaged over about 0.1 eV, is highest (0.62) at −1.40 eV. It stays above half of that from −2.88 to +0.42 eV, which reaches beyond those 1.5 eV. Within 1.5 eV of the Fermi level it is lowest (0.14) at +1.25 eV."]}, "run_times": {"this_property": ["Our DFT code, r²SCAN single point with density of states, 2 runs (10 atoms, 192 k-points, 1,350-point k-mesh for the density of states): 30 s each on 16 vCPUs (AMD EPYC).", "Of these, the runs added for the analysis of the shells (methods run: r²SCAN) used 8.0 vCPU-minutes.", "Of these, the runs added for the analysis of the Fermi level (methods run: r²SCAN) used 8.0 vCPU-minutes.", "A calculation may also rest on runs that weren't added for it."]}}